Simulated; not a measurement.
{"formula": "Y6MnGe2S14", "space_group": "P3", "property": "relaxed structure and formation energy", "method": {"name": "r²SCAN", "program": "dft", "known_error": "On compounds other than oxides and halides in our tests, it missed measured formation enthalpies by 0.06 eV per atom and volumes by 1.6% on average. Its competing phases and elements may have used any of our builds. Put on one zero, their energies agreed within 0.13 meV per atom in nine of ten, but about one magnetic run in fifty ended in another state."}, "notes": ["A learned potential took the relaxation's first steps, and DFT finished it. No distortion of lower symmetry was looked for, except any that an order of spins or orbitals brings, so the crystal may be unstable against one.", "The hull is built from a list of measured and predicted phases of these elements, in the same method. Most of those were relaxed by a learned potential and then loosely by DFT, which in a few left the potential's cell as it was.", "In our tests the cohesive energies of 22 transition metals missed by 0.4 eV per atom on average, and a compound carries its elements' errors in proportion.", "A label such as Y1 counts that element's sites, in the structure's order.", "Our list of phases has no other structure of this formula, so none was compared.", "Its gap is called direct or indirect in the zone of the magnetic cell, which is twice as large as the crystal's primitive cell and folds its bands.", "r²SCAN can choose the wrong magnetic order, or give one to a crystal that really has none."], "caution": "Some of these results are doubtful; see the notes after them.", "structure": {"cell": {"a": 9.789, "c": 5.872}, "sites": [["Y", "3d", 0.1392, 0.358, 0], ["Y", "3d", 0.3607, 0.2219, 0.4924], ["Mn", "1a", 0, 0, 0.6972], ["Ge", "1b", "1/3", "2/3", 0.5789], ["Ge", "1c", "2/3", "1/3", 0.0695], ["S", "1b", "1/3", "2/3", 0.205], ["S", "1c", "2/3", "1/3", 0.6966], ["S", "3d", 0.0993, 0.251, 0.4477], ["S", "3d", 0.0973, 0.5751, 0.7371], ["S", "3d", 0.2501, 0.1492, 0.93], ["S", "3d", 0.521, 0.0976, 0.229]], "relaxed_in": "r²SCAN", "before_relaxation": {"source": "a guess, made by putting other elements into another crystal's structure, and relaxing or resizing it with learned potentials", "space_group": "P3", "cell": {"a": 9.829, "c": 5.828}, "sites": [["Y", "3d", 0.1357, 0.3576, 0], ["Y", "3d", 0.3599, 0.2239, 0.4944], ["Mn", "1a", 0, 0, 0.701], ["Ge", "1b", "1/3", "2/3", 0.5807], ["Ge", "1c", "2/3", "1/3", 0.0717], ["S", "1b", "1/3", "2/3", 0.2051], ["S", "1c", "2/3", "1/3", 0.6967], ["S", "3d", 0.0968, 0.2506, 0.4565], ["S", "3d", 0.0983, 0.5777, 0.739], ["S", "3d", 0.2495, 0.1511, 0.9382], ["S", "3d", 0.5198, 0.0985, 0.2314]]}}, "values": {"formation_energy_eV_per_atom": -1.781, "energy_above_hull_meV_per_atom": 0, "cohesive_energy_eV_per_atom": 5.13, "band_gap_eV": 1.79, "gap_is_direct": false, "least_direct_gap_eV": 1.8, "density_g_per_cm3": 4.03, "volume_Å3_per_atom": 21.19, "magnetic_order": "antiferromagnetic", "kind_of_order_is_decided_in_this_method": true, "net_moment_μB_per_formula_unit": 0.0, "dimensions_of_bonding": 3, "is_polar": true, "nearest_neighbours_Å": {"Ge–S": 2.19, "Mn–S": 2.53, "Y–S": 2.71}, "neighbours": {"Y1": "8 S at 2.71 to 3.37 Å", "Y2": "8 S (7 at 2.73 to 3.04 and 1 at 3.44 Å) and 1 Mn at 3.31 Å [1 more S at 4.09 Å]", "Mn": "6 S (3 at 2.53 and 3 at 2.60 Å) and 3 Y at 3.31 Å [MnS₆ octahedron, angles 87 to 94°]", "Ge1 and Ge2": "4 S at 2.19 to 2.22 Å [GeS₄ tetrahedron, angles 104 to 115°]", "S1, S2, S4 and S6": "1 Ge at 2.19 to 2.22 Å and 3 Y at 2.81 to 3.04 Å", "S3 and S5": "1 Mn at 2.53 to 2.60 Å and 4 Y (3 at 2.71 to 2.78 and 1 at 3.37 to 3.44 Å)"}, "shortest_distances_of_other_pairs_Å": {"Y–Ge": 3.61}, "lowest_mixture_of_other_formulas": [{"formula": "Y2S3", "space_group": "Ia-3", "share_of_atoms": 0.652, "formation_energy_eV_per_atom": -2.408, "structure_is_by_analogy": true}, {"formula": "GeS2", "space_group": "P2_1/c", "share_of_atoms": 0.196, "formation_energy_eV_per_atom": -0.402, "structure_is_from": "the Materials Project"}, {"formula": "Mn2GeS4", "space_group": "Pnma", "share_of_atoms": 0.152, "formation_energy_eV_per_atom": -0.813}], "energy_above_that_mixture_meV_per_atom": -8}, "measured": ["Measured on Y6MnGe2S14 (hexagonal, P63): density 4.11 g/cm³ (calculated from X-ray cell)."], "notes_on_the_results": {"notes": ["Through its 8 S, each Y shares faces with 2 Y and 1 Mn, edges with 4 Y and 1 Ge, and corners with 6 Y, 1 Mn and 2 Ge. Through its 6 S, Mn shares faces with 6 Y, and corners with 6 Y. Through its 4 S, each Ge shares edges with 3 Y, and corners with 6 Y.", "The formation energy is relative to hcp Y (ferromagnetic in r²SCAN, unlike the real metal; the moments lower that metal by about 40 meV per Y atom), antiferromagnetic δ-Mn (lower in r²SCAN than its usual form), diamond Ge and orthorhombic S₈.", "The Y₂S₃ in the mixture lies 9 meV per atom below a measured form, which is in space group P2_1/m (COD 4030479).", "The relaxed crystal is itself among the listed phases, one built by analogy with a form of Ho₆MnGe₂S₁₄.", "Without a U, the gap in r²SCAN of a compound with moments on an open d shell can be several times too narrow."]}, "run_times": {"relaxation_and_ground_state": ["The learned potential PET-OMat, first guess at the structure, which DFT may not use (23 atoms): 11 s on 4 vCPUs (Intel Xeon).", "r²SCAN single point, 2 runs (23 atoms, 24 k-points, spin-polarised): 21 s (light settings) and 31 s on 4 vCPUs (AMD EPYC).", "r²SCAN single point, 6 runs (spin-polarised): from 16 s (46 atoms, 12 k-points, light settings) to 49 s (46 atoms, 4×4×4 k-mesh) on 16 vCPUs, summing to 3.0 min.", "r²SCAN relaxation (23 atoms, 24 k-points, spin-polarised, 6 steps): 26 s on 16 vCPUs (AMD EPYC).", "r²SCAN single point with band energies, 2 runs (46 atoms, 4×4×4 k-mesh, spin-polarised): 94 s (bands at 17 k-points) and 1.8 min (bands at 18 k-points) on 16 vCPUs (AMD EPYC).", "Together these used 1.9 vCPU-hours."]}}